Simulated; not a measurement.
{"formula": "KCuPuS3", "space_group": "Cmcm", "property": "band gap", "method": {"name": "HSE06, without phonons or spin–orbit coupling", "program": "dft", "known_error": "We have no test on such magnets, and in our tests on four magnetic dioxides of actinides HSE06 missed the measured gap by 0.3 eV on average."}, "notes": ["The least direct gap is taken within one spin.", "HSE06's band edges were sought on its k-mesh, at points where the ground state's bands lie at or near their edges, and where its own levels pointed to a narrower gap. So a place that symmetry doesn't fix is usually taken from those bands, and is only rough.", "Spin–orbit coupling, which is left out, splits a partly filled f shell, and may change this gap markedly.", "Coordinates of k are in the reciprocal axes of the conventional cell.", "The remaining notes are on the crystal's structure and ground state.", "A partly filled 5f shell has several states in r²SCAN, and a calculation can end in one that is up to 0.1 eV per atom above the lowest, with another gap and another ranking of the magnetic orders.", "r²SCAN puts the filled 5f levels of plutonium too high and the empty ones too low, so the real gap may be much wider than r²SCAN's.", "r²SCAN can choose the wrong magnetic order, or give one to a crystal that really has none."], "caution": "The crystal's structure or ground state is in some doubt; see the notes after the results.", "values": {"band_gap_eV": 1.3, "gap_type": "indirect", "valence_top_at": "Γ", "conduction_bottom_at": "near k = (0.33, 1, 0)", "least_direct_gap_eV": 1.52, "least_direct_gap_at": "zone-boundary point k = (0.5, 0.5, 0)", "band_gap_with_spin_orbit_eV": null}, "structure": {"cell": {"a": 3.994, "b": 13.852, "c": 10.314}, "sites": [["K", "4c", 0, 0.257, 0.25], ["Cu", "4c", 0, 0.5342, 0.25], ["Pu", "4a", 0, 0, 0], ["S", "4c", 0, 0.9394, 0.25], ["S", "8f", 0, 0.3775, 0.5632]], "relaxed_in": "r²SCAN", "starting_structure": "a calculated one from the Alexandria database"}, "ground_state": {"method": "r²SCAN", "program": "dft", "energy_above_hull_meV_per_atom": 0, "band_gap_eV": 0.25, "band_gap_with_spin_orbit_eV": 0.2, "magnetic_order": "ferromagnetic", "kind_of_order_is_decided_in_this_method": false}, "notes_on_the_results": {"notes": ["Both edges belong to the majority spin.", "HSE06 with spin–orbit coupling isn't set up here for magnets. The change that the coupling makes in r²SCAN would leave a gap of 1.25 eV, but what it does to this partly filled shell there needn't hold in HSE06.", "The remaining notes are on the crystal's structure and ground state.", "The ground state's moments on plutonium are the spins alone, without the orbital moments that spin–orbit coupling brings. The real moments on plutonium, and their order, may be quite different, or they may vanish.", "The magnetic order is undecided, since the lowest states are too close to rank with confidence."]}, "run_times": {"this_property": ["HSE06 single point with band energies, 2 runs (12 atoms, 24 k-points, bands at 4 k-points, spin-polarised): 3.9 to 24 min each on 16 vCPUs (Intel Xeon).", "PBEsol+U single point, 3 runs (12 atoms, 12 k-points, spin-polarised): 22 s to 2.3 min each on 4 vCPUs (Intel Xeon), summing to 3.2 min.", "PBEsol+U search for the lowest filling of the orbitals (12 atoms, 12 k-points, spin-polarised, light settings): 4.4 min on 4 vCPUs (Intel Xeon).", "Together these used 8.1 vCPU-hours."]}}